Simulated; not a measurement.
{"material": "ZnO with Sc on 12.5% of the cation sites and compensating vacancies on 6.25% of the cation sites, stress-free", "series": ["ZnO with 6 X on cation sites and 3 cation vacancies, in a cell of 48 formula units, stress-free: the element X changes", "ZnO with 2n Sc on cation sites and n cation vacancies, in a cell of 48 formula units, stress-free: the number n changes"], "method": "Plane-wave PAW DFT in our DFT code, with static nuclei, in a neutral periodic cell of 48 formula units, Zn39Sc6O48. Structures were searched with the learned potential PET-MAD, which also proposed the steps, and relaxed on r²SCAN+rVV10's forces at the k-point (¼, ¼, ¼). Values in r²SCAN, PBEsol and LDA are each relaxed again in that functional, on its own lattice, and HSE06's are single points on the r²SCAN+rVV10 structures. Energies, gaps and charges are taken on four k-points that include Γ, after a search for lower electronic states, which also tries spin in the main method, and in the others if the gap is narrow. A gap is between the last filled and the first empty level there, a defect's included. The smooth cutoff is centred at 570 eV, or 510 eV in HSE06. The cell's size and c/a are free, and it keeps its hexagonal or cubic shape. The cations are in one fixed quasi-random arrangement. Coordinations are Hoppe's effective ones, with their weighted bond lengths. PET-MAD tried each compensating vacancy or guest anion on each site in turn, separately in each stress-free phase. The layered structure is the wurtzite's own cell, relaxed with each column's mean buckling held at zero, so it needn't be a minimum. Rock salt and zinc blende have a quasi-random arrangement of their own. Two cells' levels are lined up by the mean electrostatic potential at their O atoms. There is no vibrational, surface or interface energy.", "known_errors": ["The checks against measurements give mean differences, for r²SCAN+rVV10 unless another method is named. Our marks were set beforehand. A value's is in brackets, and changes between compositions or stresses have to be within 50% of their size, with 80% going the right way.", "The lattice constant a, against AlScN and GaScN films: 0.8% off on 13 values (mark 1%); the changes are 31% off; 9 of 9 go the right way. This met our marks.", "The ratio c/a, against AlScN, AlBN, GaScN and ZnMgO films: 0.9% off on 20 values (mark 1.5%); the changes are 33% off; 12 of 12 go the right way. This met our marks.", "The HSE06 gap, against AlScN, AlBN, AlYN and ZnMgO films: 12% off on 13 values (mark 10%); the changes are 39% off; 7 of 8 go the right way. This missed our marks.", "The dopant's share past which rock salt is lower than wurtzite, against where it first appears in films: 33% off on 4 values (mark 25%). This missed our marks. It's 49% against 35 to 40% in AlScN, 37% against 58% in ZnMgO, and 19% against 30% in AlCrN.", "Other dopants weren't checked, nor the effects of vacancies or strain.", "VASP's r²SCAN+rVV10 differs by 1% on 7 energies (of 339 meV per formula unit on average).", "In undoped crystals, on 33 energies (of 350 meV per formula unit on average), the differences from the RPA are 3% for r²SCAN+rVV10, 5% for r²SCAN, 9% for PBEsol, 6% for LDA and 4% for HSE06.", "A doped cell's stress-free phases are searched twice, the second time harder. So a lower form may remain.", "Another quasi-random arrangement of the dopants changed 36 energies between phases by 5% on average, and 27 meV per formula unit at most."], "energy_over_the_wurtzite_phase_meV_per_formula_unit": {"layered hexagonal (held flat)": {"r²SCAN+rVV10": 38.7, "r²SCAN": 47.7, "PBEsol": 50.7, "LDA": 48.8, "HSE06": 55.3, "methods_agree_on_the_sign": "yes"}, "rock salt": {"r²SCAN+rVV10": 9.1, "r²SCAN": 58.5, "PBEsol": 73.7, "LDA": 52.2, "HSE06": 107.7, "methods_agree_on_the_sign": "yes"}, "zinc blende": {"r²SCAN+rVV10": 30.4, "r²SCAN": 34.6, "PBEsol": 30.6, "LDA": 25.6, "HSE06": 46.9, "methods_agree_on_the_sign": "yes"}}, "lowest_of_these": {"r²SCAN+rVV10": "wurtzite", "r²SCAN": "wurtzite", "PBEsol": "wurtzite", "LDA": "wurtzite", "HSE06": "wurtzite"}, "changes": {"from": "ZnO, stress-free", "the layered hexagonal (held flat) phase's energy over the wurtzite phase's, in meV per formula unit": {"r²SCAN+rVV10": -68.9, "r²SCAN": -71.1, "PBEsol": -71.0, "LDA": -75.6, "HSE06": -75.9, "methods_agree_on_the_sign": "yes"}, "the rock salt phase's energy over the wurtzite phase's, in meV per formula unit": {"r²SCAN+rVV10": -142.6, "r²SCAN": -147.4, "PBEsol": -150.5, "LDA": -164.5, "HSE06": -155.7, "methods_agree_on_the_sign": "yes"}, "the zinc blende phase's energy over the wurtzite phase's, in meV per formula unit": {"r²SCAN+rVV10": 13.0, "r²SCAN": 16.6, "PBEsol": 16.6, "LDA": 12.4, "HSE06": 24.0, "methods_agree_on_the_sign": "yes"}, "the wurtzite phase's gap, in eV": {"r²SCAN+rVV10": 0.44, "r²SCAN": 0.41, "PBEsol": 0.43, "LDA": 0.43, "HSE06": 0.36, "methods_agree_on_the_sign": "yes"}, "the wurtzite phase's last filled and first empty levels, in eV": {"HSE06": [-0.07, 0.28]}}, "phases": {"wurtzite": {"search": "PET-MAD relaxed 251 starts, of which 231 kept this phase, and r²SCAN+rVV10 refined 16.", "r²SCAN+rVV10": {"a_A": 3.276, "c_A": 5.091, "c_over_a": 1.554, "mean_u": 0.4046, "least_and_most_buckling_of_a_column_A": [-0.07, 0.58], "volume_per_cation_site_A3": 23.66, "by_element": {"Zn": {"coordination": 4.0, "bond_A": 1.967, "bader_charge_e": 1.29}, "Sc": {"coordination": 4.1, "bond_A": 2.002, "bader_charge_e": 2.04}, "O": {"coordination": 3.7, "bond_A": 1.971, "bader_charge_e": -1.3}}}, "r²SCAN": {"a_A": 3.286, "c_A": 5.118}, "PBEsol": {"a_A": 3.277, "c_A": 5.121}, "LDA": {"a_A": 3.236, "c_A": 5.058}, "gap_eV": {"r²SCAN+rVV10": 1.65, "r²SCAN": 1.67, "PBEsol": 1.15, "LDA": 1.24, "HSE06": 2.93}, "lowest_sites_found": [{"what": "cation vacancy", "bonded_sites": ["O", "O", "O", "O"], "nearest_dopant_A": 3.2, "nearest_vacancy_A": 3.2}, {"what": "cation vacancy", "bonded_sites": ["O", "O", "O", "O"], "nearest_dopant_A": 3.2, "nearest_vacancy_A": 3.3}, {"what": "cation vacancy", "bonded_sites": ["O", "O", "O", "O"], "nearest_dopant_A": 3.2, "nearest_vacancy_A": 3.2}]}, "layered hexagonal (held flat)": {"r²SCAN+rVV10": {"a_A": 3.426, "c_A": 4.485, "c_over_a": 1.309, "mean_u": 0.5, "least_and_most_buckling_of_a_column_A": [0.0, 0.0], "volume_per_cation_site_A3": 22.8, "by_element": {"Zn": {"coordination": 4.2, "bond_A": 2.013, "bader_charge_e": 1.31}, "Sc": {"coordination": 4.6, "bond_A": 2.023, "bader_charge_e": 2.05}, "O": {"coordination": 4.1, "bond_A": 2.016, "bader_charge_e": -1.32}}}, "r²SCAN": {"a_A": 3.434, "c_A": 4.509}, "PBEsol": {"a_A": 3.425, "c_A": 4.513}, "LDA": {"a_A": 3.387, "c_A": 4.447}, "gap_eV": {"r²SCAN+rVV10": 1.81, "r²SCAN": 1.86, "PBEsol": 1.33, "LDA": 1.43, "HSE06": 3.07}, "last_filled_and_first_empty_levels'_shifts_from_the_wurtzite_phase_eV": {"HSE06": [-0.12, 0.03]}}, "rock salt": {"search": "PET-MAD relaxed 211 starts, of which 211 kept this phase, and r²SCAN+rVV10 refined 8.", "r²SCAN+rVV10": {"a_A": 4.278, "volume_per_cation_site_A3": 19.57, "by_element": {"Sc": {"coordination": 5.9, "bond_A": 2.107, "bader_charge_e": 2.07}, "Zn": {"coordination": 5.7, "bond_A": 2.116, "bader_charge_e": 1.33}, "O": {"coordination": 5.5, "bond_A": 2.117, "bader_charge_e": -1.34}}}, "r²SCAN": {"a_A": 4.291}, "PBEsol": {"a_A": 4.285}, "LDA": {"a_A": 4.234}, "gap_eV": {"r²SCAN+rVV10": 2.12, "r²SCAN": 2.13, "PBEsol": 1.49, "LDA": 1.7, "HSE06": 3.31}, "last_filled_and_first_empty_levels'_shifts_from_the_wurtzite_phase_eV": {"HSE06": [0.05, 0.44]}, "lowest_sites_found": [{"what": "cation vacancy", "bonded_sites": ["O", "O", "O", "O", "O", "O"], "nearest_dopant_A": 3.0, "nearest_vacancy_A": 3.0}, {"what": "cation vacancy", "bonded_sites": ["O", "O", "O", "O", "O", "O"], "nearest_dopant_A": 3.0, "nearest_vacancy_A": 3.0}, {"what": "cation vacancy", "bonded_sites": ["O", "O", "O", "O", "O", "O"], "nearest_dopant_A": 3.0, "nearest_vacancy_A": 3.0}]}, "zinc blende": {"search": "PET-MAD relaxed 211 starts, of which 211 kept this phase, and r²SCAN+rVV10 refined 9.", "r²SCAN+rVV10": {"a_A": 4.533, "volume_per_cation_site_A3": 23.28, "by_element": {"Zn": {"coordination": 3.9, "bond_A": 1.963, "bader_charge_e": 1.28}, "Sc": {"coordination": 4.5, "bond_A": 2.04, "bader_charge_e": 2.05}, "O": {"coordination": 3.7, "bond_A": 1.972, "bader_charge_e": -1.29}}}, "r²SCAN": {"a_A": 4.548}, "PBEsol": {"a_A": 4.54}, "LDA": {"a_A": 4.484}, "gap_eV": {"r²SCAN+rVV10": 1.44, "r²SCAN": 1.46, "PBEsol": 0.97, "LDA": 1.06, "HSE06": 2.64}, "last_filled_and_first_empty_levels'_shifts_from_the_wurtzite_phase_eV": {"HSE06": [0.18, -0.11]}, "lowest_sites_found": [{"what": "cation vacancy", "bonded_sites": ["O", "O", "O", "O"], "nearest_dopant_A": 3.2, "nearest_vacancy_A": 3.2}, {"what": "cation vacancy", "bonded_sites": ["O", "O", "O", "O"], "nearest_dopant_A": 3.2, "nearest_vacancy_A": 3.2}, {"what": "cation vacancy", "bonded_sites": ["O", "O", "O", "O"], "nearest_dopant_A": 3.2, "nearest_vacancy_A": 3.2}]}}, "r²SCAN+rVV10_structure_of_the_wurtzite_phase": {"cell_A": [[9.829, 0.0, 0.0], [0.0, 11.35, 0.0], [0.0, 0.0, 10.181]], "fractional_positions": {"Zn": "0.0013 0.9982 0.0054; 0.1662 0.2498 0.0034; 0.0008 0.1617 0.2589; 0.1583 0.4150 0.2399; 0.9966 0.0001 0.5061; 0.1665 0.2608 0.5050; 0.0018 0.1679 0.7533; 0.1652 0.4148 0.7653; 0.9984 0.5010 0.9998; 0.1724 0.7438 0.0130; 0.0022 0.6649 0.2525; 0.1639 0.9104 0.2472; 0.0014 0.4975 0.5063; 0.1599 0.7481 0.4942; 0.9949 0.6655 0.7542; 0.1625 0.9194 0.7623; 0.3320 0.0032 0.0148; 0.5009 0.2574 0.0101; 0.3344 0.1783 0.2475; 0.5088 0.2504 0.4887; 0.3335 0.1661 0.7593; 0.3432 0.5008 0.0250; 0.4889 0.7517 0.0022; 0.4984 0.9176 0.2488; 0.5071 0.7537 0.5036; 0.5026 0.9236 0.7590; 0.6665 0.9992 0.0057; 0.8344 0.2442 0.9988; 0.6649 0.1597 0.2499; 0.6740 0.9987 0.5032; 0.8356 0.2488 0.5070; 0.6699 0.1632 0.7566; 0.8354 0.4168 0.7533; 0.6584 0.4955 0.9861; 0.8358 0.7506 0.0017; 0.8366 0.9138 0.2547; 0.8301 0.7446 0.5038; 0.6704 0.6703 0.7598; 0.8351 0.9166 0.7547", "Sc": "0.3303 0.0038 0.4943; 0.5016 0.4147 0.7104; 0.3522 0.5083 0.4113; 0.3286 0.6687 0.7291; 0.8216 0.4103 0.2523; 0.6563 0.6674 0.2417", "O": "0.9990 0.9993 0.1989; 0.1607 0.2473 0.1979; 0.0063 0.1655 0.4529; 0.1716 0.4221 0.4412; 0.0005 0.0015 0.6996; 0.1690 0.2507 0.6994; 0.0026 0.1637 0.9467; 0.1690 0.4183 0.9594; 0.9906 0.4984 0.1960; 0.1564 0.7509 0.1992; 0.9970 0.6631 0.4482; 0.1628 0.9157 0.4477; 0.0028 0.4989 0.7007; 0.1549 0.7570 0.6967; 0.0009 0.6668 0.9470; 0.1702 0.9152 0.9533; 0.3289 0.0038 0.2124; 0.5046 0.2386 0.1973; 0.3317 0.1728 0.4472; 0.4883 0.4153 0.5035; 0.3306 0.9987 0.6922; 0.5020 0.2354 0.6942; 0.3329 0.1662 0.9508; 0.4910 0.4140 0.9309; 0.3289 0.4958 0.2154; 0.4980 0.7591 0.1910; 0.3350 0.6688 0.5009; 0.5014 0.9218 0.4487; 0.3244 0.4991 0.7098; 0.5063 0.7576 0.7026; 0.3315 0.6638 0.9341; 0.4957 0.9213 0.9500; 0.6701 0.9937 0.1991; 0.8346 0.2407 0.1951; 0.6726 0.1633 0.4461; 0.8526 0.4056 0.4406; 0.6692 0.9984 0.6969; 0.8341 0.2494 0.7004; 0.6655 0.1649 0.9488; 0.8352 0.4116 0.9517; 0.6720 0.5033 0.1812; 0.8341 0.7491 0.1964; 0.6642 0.6829 0.4334; 0.8368 0.9142 0.4491; 0.6708 0.5042 0.7305; 0.8331 0.7517 0.6976; 0.6636 0.6715 0.9563; 0.8340 0.9173 0.9481"}}, "run_times": ["one phase's search with PET-MAD, and its r²SCAN+rVV10 relaxations in our DFT code, 6 runs (93 atoms): 482 to 1,938 s each on 8 vCPUs (AMD EPYC, AMD EPYC 9755, Intel Xeon, Intel Xeon 6975P-C).", "one route's r²SCAN+rVV10 relaxations and elastic bands in our DFT code, with starts and steps from PET-MAD (93 atoms): 741 s on 8 vCPUs (Intel Xeon 6975P-C).", "r²SCAN+rVV10 single points in our DFT code, with a search for lower electronic states and Bader charges (93 atoms): 1,166 s on 8 vCPUs (AMD EPYC 9755).", "the phases, bands and saddle relaxed again in r²SCAN, in our DFT code, with steps from PET-MAD (93 atoms): 662 s on 8 vCPUs (AMD EPYC 9755).", "r²SCAN single points in our DFT code, with a search for lower electronic states (93 atoms): 419 s on 8 vCPUs (AMD EPYC 9755).", "the phases, bands and saddle relaxed again in PBEsol, in our DFT code, with steps from PET-MAD (93 atoms): 632 s on 8 vCPUs (AMD EPYC 9755).", "PBEsol single points in our DFT code, with a search for lower electronic states (93 atoms): 117 s on 8 vCPUs (AMD EPYC 9755).", "the phases, bands and saddle relaxed again in LDA, in our DFT code, with steps from PET-MAD (93 atoms): 750 s on 8 vCPUs (AMD EPYC 9755).", "LDA single points in our DFT code, with a search for lower electronic states (93 atoms): 90 s on 8 vCPUs (AMD EPYC 9755).", "HSE06 single points in our DFT code, with a search for lower electronic states (93 atoms): 40 s on one H100."]}